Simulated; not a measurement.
{"formula": "Zn2GeSiN4", "space_group": "P2_1", "property": "refractive index and optical absorption", "method": {"name": "r²SCAN by independent particles, moved to HSE06's gap, without excitons, local fields, phonons or spin–orbit coupling", "program": "dft", "known_error": "In our tests on 54 crystals with direct gaps over 1.2 eV, it missed the refractive index measured below the gap by 3% on average, while Abbe numbers were about a quarter too high, and absorption near the edge was often only half the measured."}, "notes": ["The remaining notes are on the crystal's structure and ground state.", "The gap in r²SCAN is typically 20 to 30% too narrow, by our tests."], "values": {"refractive_index_at_long_wavelengths": 2.17, "electronic_permittivity": 4.69, "refractive_index_at_589_nm": 2.21, "refractive_index_at_589_nm_by_polarisation": {"at 29° from a": 2.2, "at 29° from c": 2.21, "along b": 2.22}, "birefringence_at_long_wavelengths": 0.016, "birefringence_at_589_nm": 0.018, "abbe_number": 34, "onset_of_direct_absorption_at_1_per_μm_eV": 4.22, "onset_above_band_gap_eV": 0.06, "onset_of_direct_absorption_at_10_per_μm_eV": 5.17, "direct_absorption_at_589_nm_per_μm": 0, "efficiency_of_an_ideal_solar_cell_0.5_μm_thick_by_direct_absorption_percent": 0.0}, "structure": {"cell": {"a": 5.343, "b": 5.098, "c": 6.342, "beta": 90.25}, "sites": [["Zn", "2a", 0.0787, 0, 0.3721], ["Zn", "2a", 0.4106, 0.5009, 0.8788], ["Ge", "2a", 0.4245, 0.503, 0.3704], ["Si", "2a", 0.0742, -0.0011, 0.8786], ["N", "2a", 0.0573, 0.3423, 0.9035], ["N", "2a", 0.091, 0.4007, 0.3482], ["N", "2a", 0.3864, 0.8991, 0.8603], ["N", "2a", 0.4361, 0.8653, 0.3879]], "relaxed_in": "r²SCAN", "starting_structure": "a calculated one from the Materials Project"}, "ground_state": {"method": "r²SCAN", "program": "dft", "energy_above_hull_meV_per_atom": 6, "magnetic_order": "none"}, "notes_on_the_results": {"notes": ["Every transition is moved up by 0.99 eV, which makes the least direct gap 4.16 eV, as in HSE06. That is also its band gap.", "The transition across r²SCAN's least direct gap, at Γ, is allowed: its Kane energy 2|p|²/m is 2.80 eV, as a mean over polarisations. Another strong transition lies only 0.09 eV higher, and isn't counted.", "Some polarisation reaches 1 per μm at 4.17 eV, and at 4.27 eV all of them do, a spread of 0.10 eV. The first polarisation lies at 38° from a and the last along b, 90° apart.", "Up to 11 eV, the mean ε₂, smoothed, has a peak of 6.5 at 7.8 eV.", "The onsets share the error of HSE06's gap. In our tests on crystals other than halides to which it gave 4 to 6 eV, HSE06 missed 14 measured band gaps by 0.4 eV on average, nearly always too narrow, and 28 edges of absorption by as much, either way."]}, "run_times": {"this_property": ["HSE06 single point with band energies (16 atoms, 36 k-points, bands at 8 k-points): 27 s on 16 vCPUs (AMD EPYC).", "r²SCAN single point with independent-particle optics, 2 runs (16 atoms, 96 k-points): 30 s (1 k-point for the optics, 24 empty bands) and 8.5 min (42 empty bands) on 4 vCPUs (Intel Xeon).", "Together these used 43 vCPU-minutes."]}}